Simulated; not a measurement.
{"material": "amorphous La₂Si₂O₇", "defect": "interstitial F", "method": "These results are calculated by density functional theory, in the hybrid HSE06 unless a key names another functional. The film is modelled by 6 periodic cells, with no surface, which were chosen from 8 for a low energy, a wide gap and few dangling bonds. First the learned potential PET-MAD-S 1.6 quenched them from the melt at about 70 K/ps, with springs to keep hot anions from pairing. r²SCAN then aged each by keeping whichever of over 100 local disturbances lowered it, and r²SCAN+rVV10 relaxed it to zero stress. Plain r²SCAN then relaxed its atoms once more. Each site is a random hollow of a cell. The film only relaxes about the defect, and isn't melted or annealed with it, so an impurity that was there during growth may be bonded otherwise. The search can move the defect by a bond or more, and to another place at each charge. Our plane-wave PAW DFT code relaxed each charge at fixed volume and spin, first in r²SCAN (500 eV) from distorted starts and from the neighbouring charges' structures, and then in HSE06 (450 eV) from the best of those, at Γ. Spin–orbit coupling and zero-point motion are left out. Charged cells have Kumagai and Oba's correction, and vertical levels that of Gake et al., both in our own code, with the film's dielectric constants from perturbation theory in r²SCAN, at Γ in one to three of its cells.", "known_error": "In our tests, mostly on vacancies, H and main-group guests in oxides and nitrides, a site's thermodynamic level in HSE06 moved by 0.05 eV in VASP at the same structures (root mean square), by 0.2 in a cell four times as large, and by 0.2 with 60% more starts, which moved a mean of six sites by 0.1. Most hardly moved, and a few by 1 eV or more. Those starts moved HSE06's vertical levels by 0.4 eV, and formation energies in both HSE06 and r²SCAN by 0.2, apart from two sites in Si₃N₄. Where we compared them, HSE06's gaps of such cells lay from about 1.5 eV under measured ones (SiO₂ and AlN) to about 1 over (Nb₂O₅), so whether a level near an edge is in a real film's gap isn't settled.", "check_against_measurements": "In HSE06, eleven vertical levels in amorphous oxides were 0.9 eV from measured absorption, photoemission and detrapping energies (root mean square), which misses our bar of 0.6, though an absorption also has the attraction that these leave out. The error in a change was 1.2 eV, against 2.1 for predicting none. HSE06's thermodynamic levels in two silicate glasses failed against redox potentials in melts: under 80% of pairs were in order, and changes were worse than predicting none. A melt compensates each charge and these cells don't, and the errors follow the defect's charge, by about 1 eV for each unit.", "definitions": "A level is the Fermi level at which two relaxed charges are equal in energy, whatever barrier lies between them. A vertical level keeps the atoms of its first charge, and has no attraction between electron and hole. Each method's edges are its own highest filled and lowest empty levels of the same cell with nothing added. They can be tail states, and they and the film's own traps can lie on the miscoordinated atoms that a fast quench leaves. U is the level at which a charge gains an electron less that at which it loses one. It is given only at sites where every carrier is on or beside the defect, so its mean needn't be the difference of the mean levels. A carrier counts as spread if under about half of it lies in a sphere of 15 atoms' volume. So small a cell can't hold a shallow, hydrogen-like state. A state with no unpaired electron is spin-restricted. Each method has its own state of each charge, which is the lowest that it found, except that one with a spread carrier has to be 0.7 eV lower to count, and one with a carrier trapped elsewhere 0.5 eV. Charges that weren't tried can be lower, as the film itself can trap further carriers. A bond is any contact within 0.45 Å of the covalent radii's sum that no third atom bridges at over 80°. Formation energies have the Fermi level at the method's own valence edge, and exchange atoms with F₂ molecules. They leave out what the glass itself gained, where undoing the defect shows a gain. An atom's spin or share is that in its Voronoi cell.", "charges_tried": ["0", "−1"], "site": "2 of 6", "place_angstrom": [0.5, 7.36, 5.61], "the_host_cells_atoms_by_number_of_bonds_in_r2scan": {"La": {"6": 3, "7": 6, "8": 11}, "O": {"2": 3, "3": 46, "4": 21}, "Si": {"4": 20}}, "structure_before_relaxing_made_from_the_r2scan_host": {"lattice_angstrom": [[11.827, -0.189, -0.436], [-0.199, 11.083, 0.387], [-0.418, 0.364, 11.994]], "positions_angstrom": {"La1": [1.03, 6.84, 3.81], "La2": [10.43, 5.67, 6.01], "La3": [8.43, 5.66, 9.57], "La4": [3.99, 1.27, 1.88], "La5": [2.91, 9.39, 6.31], "La6": [5.82, 4.3, 0.14], "La7": [7.05, 10.59, 5.03], "La8": [8.84, 6.11, 2.24], "La9": [1.8, 6.75, 9.69], "La10": [2.69, 10.22, 9.88], "La11": [7.77, 9.98, 1.3], "La12": [11.55, 1.12, 1.29], "La13": [2.99, 3.25, 8.86], "La14": [9.23, 2.0, 6.92], "La15": [5.1, 6.84, 8.0], "La16": [2.03, 3.06, 4.61], "La17": [10.99, 10.38, 5.57], "La18": [5.8, 3.87, 4.61], "La19": [10.89, 8.59, 11.68], "La20": [8.29, 9.49, 8.28], "O21": [2.77, 7.09, 5.68], "O22": [8.95, 10.99, 6.29], "O23": [1.11, 5.15, 5.8], "O24": [4.07, 0.0, 7.26], "O25": [2.17, 2.31, 6.85], "O26": [2.13, 4.99, 2.81], "O27": [11.23, 2.18, 9.66], "O28": [1.05, 8.43, 1.99], "O29": [6.11, 4.75, 8.75], "O30": [0.45, 8.97, 9.79], "O31": [10.27, 4.05, 8.0], "O32": [6.45, 2.63, 1.75], "O33": [5.21, 0.39, 9.42], "O34": [1.73, 1.18, 9.04], "O35": [5.89, 10.26, 2.7], "O36": [4.79, 6.58, 1.01], "O37": [1.58, 9.41, 4.34], "O38": [9.56, 0.3, 8.83], "O39": [3.09, 4.09, 12.76], "O40": [-0.1, 6.92, 8.24], "O41": [9.83, 8.36, 1.66], "O42": [7.16, 8.4, 6.33], "O43": [2.78, 8.4, 11.36], "O44": [4.95, 7.71, 3.37], "O45": [5.21, 2.36, 7.78], "O46": [7.23, 3.42, 6.64], "O47": [10.95, 10.37, 3.06], "O48": [11.35, 2.41, 3.29], "O49": [6.78, 0.2, 7.2], "O50": [1.0, 4.36, 9.55], "O51": [6.89, 7.72, 9.32], "O52": [4.47, 0.16, -0.29], "O53": [9.88, 7.75, 9.54], "O54": [4.22, 6.35, 10.51], "O55": [8.41, 6.4, 4.69], "O56": [9.17, 1.73, 11.07], "O57": [7.08, 7.73, 1.85], "O58": [10.85, 7.92, 4.13], "O59": [8.65, 9.45, 3.68], "O60": [6.31, 5.38, 2.65], "O61": [6.08, 6.04, 5.99], "O62": [8.91, 3.49, 2.67], "O63": [4.16, 2.32, 3.9], "O64": [11.52, 1.29, 6.61], "O65": [6.67, 1.3, 11.32], "O66": [3.29, 8.36, 8.47], "O67": [7.57, 3.89, 11.29], "O68": [4.69, 9.82, 4.89], "O69": [1.9, 2.44, 2.27], "O70": [10.53, 5.81, 0.51], "O71": [3.0, 5.49, 7.84], "O72": [7.98, 9.22, 11.2], "O73": [10.54, 4.64, 10.42], "O74": [7.57, 2.56, 9.08], "O75": [4.69, 2.82, 10.55], "O76": [8.45, 6.34, 7.27], "O77": [5.42, 8.64, 11.3], "O78": [10.81, 5.09, 3.42], "O79": [3.41, 9.66, 2.52], "O80": [0.43, 6.75, 11.61], "O81": [10.78, 11.03, 11.55], "O82": [7.37, 1.86, 4.06], "O83": [1.22, 10.73, 7.26], "O84": [10.42, 8.93, 7.3], "O85": [7.2, 6.57, 11.58], "O86": [9.87, 3.5, 5.2], "O87": [1.48, 11.13, 2.13], "O88": [0.69, 4.02, 0.8], "O89": [3.65, 4.54, 5.53], "O90": [8.69, 1.0, 1.83], "Si91": [10.1, 8.98, 3.14], "Si92": [1.76, 9.68, 2.75], "Si93": [4.15, 7.63, 11.54], "Si94": [7.51, 6.82, 5.98], "Si95": [6.5, 3.36, 8.05], "Si96": [2.63, 5.58, 6.24], "Si97": [6.91, 8.04, 10.94], "Si98": [-0.56, 5.61, 12.13], "Si99": [1.21, 1.16, 7.49], "Si100": [10.27, 0.93, 10.11], "Si101": [11.28, 3.74, 9.22], "Si102": [10.29, 3.56, 3.65], "Si103": [7.83, 2.18, 2.52], "Si104": [4.75, 9.32, 3.36], "Si105": [7.74, 2.42, 10.74], "Si106": [2.14, 3.92, 1.61], "Si107": [5.8, 6.87, 2.28], "Si108": [11.1, 8.06, 8.48], "Si109": [5.38, 0.68, 7.8], "Si110": [5.1, 1.28, 10.8], "F111": [0.5, 7.36, 5.61]}}, "gap_in_hse06_ev": 5.89, "gap_in_r2scan_ev": 4.62, "levels": [{"charges": "0/−1", "above_valence_edge_in_hse06_ev": 0.77, "below_conduction_edge_in_hse06_ev": 5.12, "above_valence_edge_in_r2scan_ev": 0.13, "notes_on_hse06": ["Here a carrier lies mainly on the film's atoms beyond the defect's first neighbours at charge 0, in a trap that the film has anyway or that the defect made."]}], "states_in_hse06": [{"charge": "0", "unpaired_electrons": 1, "carriers": "some trapped elsewhere in the film", "lowest_of_the_charges_tried_at_fermi_levels": "below 0.77 eV", "formation_energy_in_hse06_ev": -1.74, "formation_energy_in_r2scan_ev": -2.09, "bonds_of_the_added_F": "La at 2.41, La at 2.50, La at 2.59 Å", "atoms_with_most_spin": [{"atom": "O47", "spin": 0.49, "from_the_added_atom_angstrom": 3.6, "bonds": "Si at 1.67, La at 2.46, La at 2.49 Å"}, {"atom": "O87", "spin": 0.44, "from_the_added_atom_angstrom": 4.7, "bonds": "Si at 1.62, La at 2.37, La at 3.07 Å"}], "unpaired_electrons_tried_in_either_method": [1], "starts": {"HSE06": 3, "r²SCAN": 21}, "largest_force_ev_per_angstrom": 0.036, "relaxed_positions_of_atoms_that_moved_over_0.15_angstrom": {"La2": [10.52, 5.6, 6.16], "La4": [4.28, 1.5, 1.89], "La8": [8.89, 6.2, 2.38], "La10": [2.57, 10.12, 9.73], "La11": [7.44, 10.22, 1.04], "La12": [11.26, 1.15, 1.18], "La17": [10.88, 10.04, 5.75], "La19": [11.09, 8.7, 11.91], "La20": [8.22, 9.57, 8.45], "O21": [2.92, 6.99, 5.72], "O25": [2.15, 2.18, 6.75], "O26": [2.05, 4.8, 2.87], "O28": [1.52, 8.21, 1.94], "O30": [0.42, 8.91, 9.95], "O33": [5.0, 0.39, 9.46], "O35": [5.91, 10.43, 2.86], "O37": [1.56, 9.17, 4.35], "O40": [-0.28, 6.81, 8.57], "O41": [9.75, 9.89, 1.26], "O44": [4.84, 7.91, 3.17], "O47": [11.17, 10.52, 3.32], "O48": [11.35, 2.51, 3.1], "O52": [5.03, 0.12, 0.02], "O53": [9.83, 7.78, 9.88], "O55": [8.59, 6.5, 4.81], "O56": [9.31, 1.8, 11.0], "O57": [7.14, 7.91, 1.87], "O58": [10.68, 7.88, 2.52], "O59": [8.95, 9.53, 3.85], "O60": [6.37, 5.58, 2.76], "O64": [11.51, 1.11, 6.5], "O65": [6.8, 1.39, 11.02], "O69": [1.96, 2.24, 2.16], "O72": [7.77, 9.35, 11.07], "O74": [7.75, 2.71, 8.96], "O75": [4.56, 2.79, 10.63], "O79": [3.35, 10.11, 2.7], "O81": [11.01, 11.05, 11.32], "O83": [1.21, 10.56, 7.35], "O84": [10.3, 8.88, 7.61], "O87": [0.83, 10.69, 2.2], "O89": [3.71, 4.43, 5.62], "O90": [8.69, 1.15, 1.72], "Si91": [10.09, 9.37, 2.75], "Si92": [1.8, 9.53, 2.8], "Si100": [10.41, 0.97, 10.01], "Si104": [4.71, 9.51, 3.41], "Si105": [7.9, 2.51, 10.6], "Si107": [5.84, 7.02, 2.25], "Si108": [11.0, 8.0, 8.76], "F111": [-0.24, 7.78, 5.75]}}, {"charge": "−1", "unpaired_electrons": 0, "lowest_of_the_charges_tried_at_fermi_levels": "above 0.77 eV", "formation_energy_in_hse06_ev": -0.97, "formation_energy_in_r2scan_ev": -1.96, "correction_included_in_hse06_ev": 0.08, "bonds_of_the_added_F": "La at 2.42, La at 2.49, La at 2.59 Å", "unpaired_electrons_tried_in_either_method": [0], "starts": {"HSE06": 3, "r²SCAN": 13}, "largest_force_ev_per_angstrom": 0.03, "relaxed_positions_of_atoms_that_moved_over_0.15_angstrom": {"La2": [10.48, 5.57, 6.19], "La4": [4.24, 1.45, 1.88], "La8": [8.89, 6.24, 2.42], "La11": [7.56, 10.15, 1.12], "La12": [11.35, 0.96, 1.27], "La17": [11.03, 10.05, 5.79], "La19": [11.27, 8.81, 11.94], "La20": [8.19, 9.57, 8.41], "O26": [2.04, 4.76, 2.89], "O28": [1.57, 8.11, 2.08], "O30": [0.42, 8.92, 9.94], "O35": [5.84, 10.47, 2.77], "O38": [9.5, 0.44, 8.74], "O40": [-0.39, 6.81, 8.62], "O41": [9.87, 9.79, 1.24], "O44": [4.86, 7.91, 3.13], "O47": [10.85, 10.55, 3.5], "O48": [11.38, 2.52, 3.11], "O51": [6.75, 7.74, 9.24], "O52": [4.65, 0.14, -0.2], "O53": [9.78, 7.84, 9.92], "O54": [4.08, 6.27, 10.52], "O55": [8.57, 6.48, 4.83], "O57": [7.06, 7.82, 1.69], "O58": [10.66, 7.88, 2.72], "O59": [8.53, 9.35, 3.45], "O60": [6.33, 5.56, 2.76], "O64": [11.53, 1.1, 6.62], "O65": [6.68, 1.4, 11.21], "O69": [1.93, 2.2, 2.19], "O70": [10.48, 5.69, 0.64], "O72": [7.63, 9.38, 11.04], "O77": [5.19, 8.62, 11.18], "O79": [3.34, 10.08, 2.75], "O81": [10.95, 11.03, 11.24], "O83": [1.29, 10.59, 7.4], "O84": [10.28, 8.9, 7.63], "O85": [7.04, 6.63, 11.48], "O87": [0.92, 10.56, 1.91], "Si91": [10.0, 9.36, 2.8], "Si93": [4.01, 7.56, 11.52], "Si97": [6.71, 8.09, 10.85], "Si104": [4.72, 9.5, 3.39], "Si106": [2.1, 3.75, 1.63], "Si108": [10.95, 8.03, 8.8], "F111": [-0.19, 7.75, 5.86]}}]}